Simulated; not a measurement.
{"formula": "Ba3FeRu2O9", "space_group": "P6_3/mmc", "property": "phonon spectrum", "method": {"name": "harmonic phonons by finite displacements in r²SCAN+U", "program": "The DFT code for the forces and phonopy 4.13 for the interpolation, with our own scripts for the force constants and sums", "known_error": "In our tests on crystals that r²SCAN makes magnetic metals, the highest optical frequency at Γ, without any longitudinal shift, was typically 4% from the measured one and at worst 19% (12 crystals), but it gave a stable ferromagnet (hcp Co) a large imaginary mode in two programs."}, "notes": ["The force constants are from frozen waves at 4 distinct wavevectors, on a superlattice that is at least 11 Å across. The softest waves were calculated again with more k-points.", "The electrons are smeared by 0.15 eV, which weakens any anomaly that comes from the Fermi surface.", "The sums over the modes are given whether or not the crystal survives to each temperature, and leave out anharmonicity, thermal expansion, the electrons' part and the spins' part.", "The k-points can move a metal's low modes far: in our tests a denser mesh raised one by half in one metal, and made a large imaginary one real in another.", "An instability that the Fermi surface causes between the calculated wavevectors could be missed, as could a weak one to a uniform strain.", "The Debye temperature is that of a Debye spectrum with the same mean frequency, and can lie far from the usual one, which rests on the sound waves.", "The dispersion's lines are in the reciprocal axes of the conventional cell, and run from Γ up to the wave that doubles the primitive cell. A point with * is interpolated, which is least sure for the lowest branches, and can make a real mode imaginary.", "The remaining notes are on the crystal's structure and ground state.", "r²SCAN+U can choose the wrong magnetic order, or give one to a crystal that really has none."], "caution": "Some of these results are doubtful; see the notes after them.", "structure": {"cell": {"a": 5.74, "c": 14.146}, "sites": [["Ba", "2b", 0, 0, 0.25], ["Ba", "4f", "1/3", "2/3", 0.0897], ["Fe", "2a", 0, 0, 0], ["Ru", "4f", "1/3", "2/3", 0.6557], ["O", "6h", 0.5144, 0.0288, 0.25], ["O", "12k", 0.1689, 0.3378, 0.5813]], "relaxed_in": "r²SCAN+U (U = 2.5 eV on Fe)", "starting_structure": "a calculated one from the Materials Project"}, "values": {"has_imaginary_modes": false, "highest_frequency_cm-1": 702, "optical_frequencies_at_gamma_cm-1": [63, 63, 68, 68, 89, 90, 93, 93, 98, 100, 106, 109, 109, 112, 117, 117, 133, 133, 136, 136, 139, 139, 139, 149, 149, 161, 161, 188, 189, 189, 198, 226, 226, 226, 227, 241, 241, 249, 249, 259, 259, 260, 265, 273, 288, 288, 304, 317, 317, 322, 322, 331, 334, 355, 355, 355, 355, 373, 380, 380, 382, 385, 385, 406, 406, 417, 417, 463, 467, 514, 514, 515, 515, 521, 521, 522, 522, 557, 557, 558, 564, 564, 568, 595, 604, 696, 702], "frequencies_at_zone_boundary_cm-1": {"A": [34, 34, 34, 34, 63, 63, 85, 85, 85, 85, 95, 95, 102, 102, 114, 114, 114, 114, 129, 129, 134, 134, 134, 134, 143, 143, 143, 143, 156, 156, 196, 196, 207, 207, 207, 207, 233, 233, 244, 244, 244, 244, 249, 249, 277, 277, 277, 277, 295, 295, 318, 318, 318, 318, 333, 333, 355, 355, 355, 355, 377, 377, 383, 383, 383, 383, 412, 412, 412, 412, 466, 466, 516, 516, 516, 516, 520, 520, 520, 520, 561, 561, 561, 561, 563, 563, 600, 600, 699, 699], "M": [75, 82, 82, 84, 88, 89, 89, 90, 91, 93, 101, 101, 102, 104, 105, 111, 114, 125, 128, 132, 139, 143, 145, 150, 152, 164, 175, 177, 178, 199, 200, 202, 205, 211, 213, 218, 230, 238, 240, 241, 244, 265, 277, 284, 284, 287, 288, 293, 293, 300, 313, 317, 317, 325, 329, 336, 336, 337, 358, 361, 374, 376, 380, 387, 406, 408, 412, 414, 416, 428, 436, 453, 506, 509, 517, 518, 521, 538, 542, 545, 549, 550, 550, 554, 565, 568, 580, 592, 664, 675], "L": [79, 79, 84, 84, 89, 89, 90, 90, 91, 91, 102, 102, 102, 102, 107, 107, 116, 116, 131, 131, 140, 140, 148, 148, 165, 165, 174, 174, 192, 192, 192, 192, 207, 207, 218, 218, 231, 231, 234, 234, 270, 270, 276, 276, 286, 286, 290, 290, 297, 297, 311, 311, 324, 324, 333, 333, 337, 337, 357, 357, 378, 378, 382, 382, 409, 409, 411, 411, 427, 427, 440, 440, 507, 507, 519, 519, 526, 526, 545, 545, 548, 548, 557, 557, 564, 564, 586, 586, 669, 669]}, "dispersion_cm-1": {"(ζ, 0, 0)": {"ζ = 0": [0, 0, 0, 63, 63, 68, 68, 89, 90, 93, 93, 98, 100, 106, 109, 109, 112, 117, 117, 133, 133, 136, 136, 139, 139, 139, 149, 149, 161, 161, 188, 189, 189, 198, 226, 226, 226, 227, 241, 241, 249, 249, 259, 259, 260, 265, 273, 288, 288, 304, 317, 317, 322, 322, 331, 334, 355, 355, 355, 355, 373, 380, 380, 382, 385, 385, 406, 406, 417, 417, 463, 467, 514, 514, 515, 515, 521, 521, 522, 522, 557, 557, 558, 564, 564, 568, 595, 604, 696, 702], "ζ = 1/4*": [47, 51, 75, 78, 78, 80, 84, 91, 92, 94, 101, 104, 105, 108, 108, 110, 111, 111, 115, 138, 138, 141, 142, 146, 150, 152, 159, 165, 170, 179, 180, 196, 207, 208, 210, 218, 227, 233, 237, 243, 244, 253, 254, 271, 278, 286, 287, 289, 294, 309, 312, 313, 317, 319, 326, 331, 348, 349, 364, 364, 371, 377, 377, 383, 395, 402, 407, 414, 416, 419, 447, 461, 510, 514, 518, 521, 521, 527, 530, 530, 551, 555, 557, 557, 559, 565, 590, 600, 681, 689], "ζ = 1/2": [75, 82, 82, 84, 88, 89, 89, 90, 91, 93, 101, 101, 102, 104, 105, 111, 114, 125, 128, 132, 139, 143, 145, 150, 152, 164, 175, 177, 178, 199, 200, 202, 205, 211, 213, 218, 230, 238, 240, 241, 244, 265, 277, 284, 284, 287, 288, 293, 293, 300, 313, 317, 317, 325, 329, 336, 336, 337, 358, 361, 374, 376, 380, 387, 406, 408, 412, 414, 416, 428, 436, 453, 506, 509, 517, 518, 521, 538, 542, 545, 549, 550, 550, 554, 565, 568, 580, 592, 664, 675]}, "(ζ, ζ, 0)": {"ζ = 0": [0, 0, 0, 63, 63, 68, 68, 89, 90, 93, 93, 98, 100, 106, 109, 109, 112, 117, 117, 133, 133, 136, 136, 139, 139, 139, 149, 149, 161, 161, 188, 189, 189, 198, 226, 226, 226, 227, 241, 241, 249, 249, 259, 259, 260, 265, 273, 288, 288, 304, 317, 317, 322, 322, 331, 334, 355, 355, 355, 355, 373, 380, 380, 382, 385, 385, 406, 406, 417, 417, 463, 467, 514, 514, 515, 515, 521, 521, 522, 522, 557, 557, 558, 564, 564, 568, 595, 604, 696, 702], "ζ = 1/3*": [81, 81, 83, 83, 86, 90, 90, 92, 93, 95, 101, 101, 103, 103, 103, 108, 120, 120, 130, 130, 146, 158, 158, 163, 170, 170, 176, 176, 180, 195, 195, 199, 199, 203, 204, 204, 234, 234, 246, 246, 260, 262, 262, 283, 288, 296, 296, 303, 306, 306, 306, 306, 322, 322, 324, 324, 345, 352, 361, 361, 366, 366, 389, 389, 403, 408, 410, 415, 425, 425, 436, 436, 511, 511, 520, 523, 523, 525, 546, 546, 547, 554, 554, 562, 562, 566, 583, 583, 657, 669], "ζ = 1/2": [75, 82, 82, 84, 88, 89, 89, 90, 91, 93, 101, 101, 102, 104, 105, 111, 114, 125, 128, 132, 139, 143, 145, 150, 152, 164, 175, 177, 178, 199, 200, 202, 205, 211, 213, 218, 230, 238, 240, 241, 244, 265, 277, 284, 284, 287, 288, 293, 293, 300, 313, 317, 317, 325, 329, 336, 336, 337, 358, 361, 374, 376, 380, 387, 406, 408, 412, 414, 416, 428, 436, 453, 506, 509, 517, 518, 521, 538, 542, 545, 549, 550, 550, 554, 565, 568, 580, 592, 664, 675]}, "(0, 0, ζ)": {"ζ = 0": [0, 0, 0, 63, 63, 68, 68, 89, 90, 93, 93, 98, 100, 106, 109, 109, 112, 117, 117, 133, 133, 136, 136, 139, 139, 139, 149, 149, 161, 161, 188, 189, 189, 198, 226, 226, 226, 227, 241, 241, 249, 249, 259, 259, 260, 265, 273, 288, 288, 304, 317, 317, 322, 322, 331, 334, 355, 355, 355, 355, 373, 380, 380, 382, 385, 385, 406, 406, 417, 417, 463, 467, 514, 514, 515, 515, 521, 521, 522, 522, 557, 557, 558, 564, 564, 568, 595, 604, 696, 702], "ζ = 1/4*": [17, 17, 34, 51, 51, 77, 77, 81, 91, 91, 93, 98, 99, 105, 111, 111, 116, 116, 118, 133, 133, 137, 137, 139, 139, 144, 144, 147, 147, 172, 178, 195, 195, 212, 214, 219, 219, 239, 242, 242, 246, 246, 252, 257, 266, 266, 284, 286, 286, 301, 317, 317, 320, 320, 332, 334, 355, 355, 355, 355, 374, 380, 381, 381, 384, 384, 408, 408, 415, 415, 464, 467, 515, 515, 515, 515, 520, 520, 521, 521, 558, 558, 559, 563, 563, 566, 597, 603, 697, 701], "ζ = 1/2": [34, 34, 34, 34, 63, 63, 85, 85, 85, 85, 95, 95, 102, 102, 114, 114, 114, 114, 129, 129, 134, 134, 134, 134, 143, 143, 143, 143, 156, 156, 196, 196, 207, 207, 207, 207, 233, 233, 244, 244, 244, 244, 249, 249, 277, 277, 277, 277, 295, 295, 318, 318, 318, 318, 333, 333, 355, 355, 355, 355, 377, 377, 383, 383, 383, 383, 412, 412, 412, 412, 466, 466, 516, 516, 516, 516, 520, 520, 520, 520, 561, 561, 561, 561, 563, 563, 600, 600, 699, 699]}}, "density_of_states": {"bin_width_cm-1": 40, "percent_of_modes": [0, 3, 16, 8, 7, 8, 6, 10, 6, 7, 7, 1, 4, 9, 4, 0, 1, 1]}, "mean_frequency_cm-1": 297, "mean_frequency_by_element_cm-1": {"Ba": 102, "Fe": 213, "Ru": 251, "O": 382}, "debye_temperature_of_the_mean_frequency_K": 570, "widest_gap_cm-1": 53, "branch_groups": [{"branches": 72, "range_cm-1": [0, 467], "kinetic_energy_percent": {"O": 52, "Ba": 25, "Ru": 15}}, {"branches": 14, "range_cm-1": [506, 568], "kinetic_energy_percent": {"O": 91}}, {"branches": 2, "range_cm-1": [580, 604], "kinetic_energy_percent": {"O": 89, "Ru": 10}}, {"branches": 2, "range_cm-1": [657, 702], "kinetic_energy_percent": {"O": 95}}], "zero_point_energy_meV_per_atom": 55.3, "vibrational_free_energy_meV_per_atom": {"50 K": 55, "100 K": 53, "200 K": 41, "298 K": 22, "600 K": -77, "1000 K": -266}, "vibrational_entropy_J_per_K_mol_atoms": {"50 K": 1.8, "100 K": 6.4, "200 K": 15.6, "298 K": 23.1, "600 K": 38.8, "1000 K": 51.1}, "isochoric_heat_capacity_J_per_K_mol_atoms": {"50 K": 4.0, "100 K": 9.7, "200 K": 17.1, "298 K": 20.5, "600 K": 23.6, "1000 K": 24.5}, "isochoric_specific_heat_at_298_K_J_per_g_K": 0.378, "mean_on_site_force_constant_N_per_m": {"Ba": 92, "Fe": 161, "Ru": 497, "O": 157}, "rms_displacement_along_one_axis_at_298_K_Å": {"Ba": 0.08, "Fe": 0.068, "Ru": 0.057, "O": 0.083}, "rms_displacement_along_one_axis_at_0_K_Å": {"Ba": 0.036, "Fe": 0.04, "Ru": 0.03, "O": 0.058}, "rms_displacement_by_axis_at_298_K_Å": {"Ba": {"c": 0.085, "perpendicular to c": 0.077}, "Fe": {"c": 0.067, "perpendicular to c": 0.068}, "Ru": {"c": 0.057, "perpendicular to c": 0.057}, "O": {"c": 0.083, "perpendicular to c": 0.083}}}, "ground_state": {"method": "r²SCAN+U", "program": "dft", "energy_above_hull_meV_per_atom": 0, "magnetic_order": "antiferromagnetic"}, "notes_on_the_results": {"notes": ["The zone's boundary is listed only where a wave doubles the cell. The softest mode there has 53% of its kinetic energy on Ba, 22% on Ru and 18% on O, and moves the atoms mostly perpendicular to c.", "It's calculated as a metal, without LO–TO splitting, so if the real crystal has a gap, the top of each band of modes may be too low.", "The forces are those of its calculated antiferromagnetic order at 0 K.", "The remaining notes are on the crystal's structure and ground state.", "The Ru ions lie on a symmetry axis and, by a rough count from the net moment, may have their d level partly filled, and no run started from a Jahn–Teller distortion that alternates from ion to ion. So r²SCAN+U could have missed a gap that needs such a distortion, or an order of the orbitals or charges.", "The ground state's Fermi level lies about 0.2 eV above a gap of about 0.6 eV, with 2 electrons between them for every 30 atoms.", "The crystal comes out as a metal with its U, which suits insulators: a U favours moments, and an order of charges or orbitals that would open a gap can be missed.", "The ground state leaves out spin–orbit coupling, which is strong on Ru, and can change or remove the moments, and with them the order and any gap."]}, "run_times": {"this_property": ["r²SCAN+U single point, 57 runs (spin-polarised): from 33 s (30 atoms, 192 k-points) to 10 min (60 atoms, 200 k-points) on 16 vCPUs, summing to 4.4 h.", "phonopy, phonon spectrum and thermal properties from given force constants (30 atoms): 3 s on 4 vCPUs (AMD EPYC).", "phonopy, phonon density of states from given force constants (30 atoms): 2 s on 4 vCPUs (AMD EPYC).", "phonopy, phonon dispersion from given force constants (30 atoms): 2 s on 4 vCPUs (AMD EPYC).", "Together these used 71 vCPU-hours."]}}